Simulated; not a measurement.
{"material": "Ru(0001) on Mg-ended KMgF₃(001) (cubic perovskite structure)", "family": "metal films on oxides and halides", "design": {"metal": "Ru(0001)", "substrate": "KMgF3(001):Mg"}, "interface": "Ru(0001) on Mg-ended KMgF₃(001) (cubic perovskite structure)", "metal_structure": "hcp", "model": "A clean film on a clean face, at 0 K. It is strained to a common cell with at least six of its atoms to a layer, and never to a smaller one or a multiple of that, even where the two lattices match, so it usually meets the face at many different sites. The work of adhesion is the work to part them, or twice the metal's surface energy if that is less. The contact angle follows from it by the Young–Dupré equation.", "method": "r²SCAN+rVV10 with PAW at 450 eV, in the DFT code. The learned potential PET-MAD searched for the face's reconstruction and the film's placing, and DFT relaxed the lowest that it found, with the ceramic's lower half held and the film's outer layers rigid. There is no dipole correction. Each material's crystal and surface energy, and an insulator's band edges, were calculated once beforehand, and aren't among this design's timed runs.", "check_against_measurements": {"summary": "The work of adhesion was compared with published wetting, mostly read at second hand (Harding 1970, Ogino 1973, Li 1992, Gladkikh 2015, and others). Nearly all is of liquid drops, whose works were divided by 0.78, the median ratio of the liquids' measured tensions to the calculated surface energies. On 46 pairs, changes were 0.73 J/m² off, against 0.84 for predicting none, but changes of substrate alone were no better than predicting none, and Fe, Co and Ni on silica came out about 1 J/m² too low. So the least change is supported only for a change of metal. A single contact angle, fitted to all pairs, does better, at 0.60. Pairs that reacted in the laboratory were left out, though some are allowed here, such as Ti on MgO. The angle was not scored, and the height and the barrier are unchecked. Three pairs that were found later, on Y₂O₃ and BaTiO₃, were missed by 0.4 to 0.6 J/m², and leave those figures nearly as they are. Only 16 of the listed crystals were compared, so the rest are unchecked, as are films of Sb, Bi and compounds.", "properties": {"work of adhesion": {"bar": "missed, with an error in a change of 0.73 J/m² where at most 0.45 was allowed, and 73% of signs right where 80% were needed", "least_change_taken_as_resolved": "0.8 J/m²"}}, "failed": {"a work of adhesion's change between two substrates": "an error in a change of 0.68 J/m², against a bar of 0.45 and 0.60 for predicting no change"}}, "warnings": ["This face's ending names its highest atoms, or an ionic crystal's highest cation, which needn't make up its whole outer plane."], "work_of_adhesion_J_per_m2": 0.6, "work_to_part_J_per_m2": 0.6, "work_to_part_before_sides_relax_J_per_m2": 0.72, "work_to_part_by_PET_MAD_J_per_m2": 0.25, "contact_angle_degrees": 145, "metal_surface_energy_J_per_m2": 3.24, "ceramic_surface_energy_mean_of_both_faces_J_per_m2": 0.71, "first_layer_above_highest_ceramic_atom_angstrom": 2.5, "first_layer_to_nearest_ceramic_atom": {"Ru–K": {"least_angstrom": 4.8, "mean_angstrom": 5.02}, "Ru–F": {"least_angstrom": 2.46, "mean_angstrom": 3.03}, "Ru–Mg": {"least_angstrom": 2.91, "mean_angstrom": 3.24}}, "in_the_top_angstrom_of_a_cell_of_the_bare_face": "2 F and 1 Mg", "area_angstrom2": 78.5, "film_principal_strains": [0.0393, 0.0001], "angle_as_laid_between_film_shortest_in_plane_bond_and_face_shortest_repeat_degrees": 14.0, "k_mesh": [5, 2, 1], "electron_barrier_with_HSE06_edges_eV": 4.54, "ceramic_HSE06_gap_on_its_mesh_eV": 9.72, "barrier_range_over_the_middle_atoms_eV": 0.27, "barrier_definition": "The bulk's HSE06 conduction edge, lined up on the electrostatic potential at the slab's middle atoms, less the slab's r²SCAN+rVV10 Fermi level. The range is the span of those atoms' line-ups. That span is between single sites of a thin, relaxed slab, and isn't the mean's error. In 173 test designs the innermost atoms alone moved the mean by at most about 0.25 eV.", "bulk_HSE06_and_r2SCAN_edges_seconds_on_16_CPUs": 21, "crystals": ["KMgF₃ is indexed in Pm-3m, with a = 3.962 Å, as DFT relaxed it. It started from the Crystallography Open Database's entry 9006966, which PET-MAD relaxed first."], "structure_relaxed_by_PET_MAD": {"cell_angstrom": [[3.962, 3.962, 0.0], [-11.886, 7.924, 0.0], [0.0, 0.0, 30.05]], "elements": ["K", "K", "K", "K", "K", "F", "F", "F", "F", "F", "Mg", "Mg", "Mg", "Mg", "Mg", "F", "F", "F", "F", "F", "F", "F", "F", "F", "F", "K", "K", "K", "K", "K", "F", "F", "F", "F", "F", "Mg", "Mg", "Mg", "Mg", "Mg", "F", "F", "F", "F", "F", "F", "F", "F", "F", "F", "K", "K", "K", "K", "K", "F", "F", "F", "F", "F", "Mg", "Mg", "Mg", "Mg", "Mg", "F", "F", "F", "F", "F", "F", "F", "F", "F", "F", "Ru", "Ru", "Ru", "Ru", "Ru", "Ru", "Ru", "Ru", "Ru", "Ru", "Ru", "Ru", "Ru", "Ru", "Ru", "Ru", "Ru", "Ru", "Ru", "Ru", "Ru", "Ru", "Ru", "Ru", "Ru", "Ru", "Ru", "Ru", "Ru", "Ru", "Ru", "Ru", "Ru", "Ru", "Ru", "Ru", "Ru", "Ru", "Ru", "Ru", "Ru", "Ru", "Ru", "Ru", "Ru", "Ru", "Ru", "Ru"], "positions_angstrom": [[-7.924, 7.924, 5.567], [-3.962, 3.962, 5.567], [-3.962, 7.924, 5.567], [-11.886, 7.924, 5.567], [0.0, 3.962, 5.567], [-5.943, 9.905, 5.5], [-1.981, 5.943, 5.5], [-5.943, 5.943, 5.5], [1.981, 1.981, 5.5], [-1.981, 1.981, 5.5], [-5.943, 9.906, 7.466], [-1.981, 5.943, 7.466], [-5.943, 5.943, 7.466], [1.981, 1.981, 7.466], [-1.981, 1.981, 7.466], [-7.924, 9.905, 7.494], [-3.962, 5.943, 7.494], [-7.924, 5.943, 7.494], [0.0, 1.981, 7.494], [0.0, 5.943, 7.494], [-5.943, 7.924, 7.494], [-1.981, 3.962, 7.494], [-5.943, 3.962, 7.494], [-9.905, 7.924, 7.494], [1.981, 3.962, 7.494], [-7.924, 7.924, 9.465], [-3.962, 3.962, 9.465], [-3.962, 7.924, 9.465], [0.0, 0.0, 9.465], [0.0, 3.962, 9.465], [-5.943, 9.905, 9.465], [-1.981, 5.943, 9.465], [-5.943, 5.943, 9.465], [1.981, 1.981, 9.465], [-1.981, 1.981, 9.465], [-5.932, 9.897, 11.445], [-1.97, 5.934, 11.454], [-5.948, 5.95, 11.452], [1.984, 1.98, 11.444], [-1.987, 1.989, 11.447], [-7.913, 9.902, 11.48], [-3.958, 5.941, 11.514], [-7.92, 5.938, 11.449], [-0.008, 1.983, 11.485], [0.001, 5.945, 11.45], [-5.938, 7.921, 11.45], [-1.983, 3.962, 11.452], [-5.94, 3.959, 11.514], [-9.902, 7.915, 11.481], [1.98, 3.972, 11.486], [-7.931, 7.933, 13.442], [-3.973, 3.974, 13.436], [-3.944, 7.908, 13.446], [0.006, -0.004, 13.452], [0.022, 3.941, 13.434], [-5.853, 9.818, 13.476], [-1.88, 5.844, 13.49], [-6.02, 6.021, 13.477], [1.984, 1.98, 13.425], [-2.073, 2.075, 13.491], [-5.934, 9.9, 15.426], [-1.996, 5.963, 15.453], [-5.908, 5.912, 15.439], [1.986, 1.98, 15.388], [-1.975, 1.978, 15.442], [-7.907, 9.884, 15.348], [-3.949, 5.922, 15.308], [-7.887, 5.887, 15.696], [-0.009, 2.002, 15.354], [-0.016, 5.991, 15.742], [-5.876, 7.894, 15.689], [-2.014, 3.984, 15.743], [-5.932, 3.952, 15.308], [-9.885, 7.91, 15.351], [1.955, 3.974, 15.354], [-0.211, 6.201, 18.162], [1.747, 8.159, 18.163], [-0.911, 8.87, 18.23], [-2.906, 6.902, 18.232], [-3.566, 9.522, 18.18], [-1.573, 11.515, 18.179], [-6.213, 10.208, 18.318], [-4.23, 12.189, 18.252], [-6.849, 12.792, 18.272], [-8.803, 10.841, 18.27], [-9.456, 13.45, 18.304], [-7.477, 15.435, 18.236], [0.225, 7.732, 20.248], [-1.763, 5.759, 20.229], [-0.457, 10.386, 20.256], [-2.427, 8.417, 20.256], [-3.082, 11.039, 20.257], [-5.056, 9.051, 20.281], [-5.71, 11.725, 20.312], [-7.728, 9.707, 20.311], [-6.393, 14.35, 20.29], [-8.362, 12.357, 20.332], [-9.025, 15.031, 20.272], [-11.034, 13.022, 20.272], [-0.237, 6.213, 22.422], [1.744, 8.194, 22.422], [-0.897, 8.854, 22.422], [-2.878, 6.873, 22.422], [-3.539, 9.514, 22.422], [-1.558, 11.495, 22.422], [-6.18, 10.175, 22.422], [-4.199, 12.156, 22.422], [-6.84, 12.816, 22.422], [-8.821, 10.835, 22.422], [-9.482, 13.476, 22.422], [-7.501, 15.458, 22.422], [0.203, 7.753, 24.55], [-1.778, 5.772, 24.55], [-0.457, 10.395, 24.55], [-2.438, 8.414, 24.55], [-3.098, 11.055, 24.55], [-5.08, 9.074, 24.55], [-5.74, 11.716, 24.55], [-7.721, 9.734, 24.55], [-6.4, 14.357, 24.55], [-8.381, 12.376, 24.55], [-9.042, 15.017, 24.55], [-11.023, 13.036, 24.55]]}, "structure_relaxed_by_DFT": {"cell_angstrom": [[3.962, 3.962, 0.0], [-11.886, 7.924, 0.0], [0.0, 0.0, 30.05]], "elements": ["K", "K", "K", "K", "K", "F", "F", "F", "F", "F", "Mg", "Mg", "Mg", "Mg", "Mg", "F", "F", "F", "F", "F", "F", "F", "F", "F", "F", "K", "K", "K", "K", "K", "F", "F", "F", "F", "F", "Mg", "Mg", "Mg", "Mg", "Mg", "F", "F", "F", "F", "F", "F", "F", "F", "F", "F", "K", "K", "K", "K", "K", "F", "F", "F", "F", "F", "Mg", "Mg", "Mg", "Mg", "Mg", "F", "F", "F", "F", "F", "F", "F", "F", "F", "F", "Ru", "Ru", "Ru", "Ru", "Ru", "Ru", "Ru", "Ru", "Ru", "Ru", "Ru", "Ru", "Ru", "Ru", "Ru", "Ru", "Ru", "Ru", "Ru", "Ru", "Ru", "Ru", "Ru", "Ru", "Ru", "Ru", "Ru", "Ru", "Ru", "Ru", "Ru", "Ru", "Ru", "Ru", "Ru", "Ru", "Ru", "Ru", "Ru", "Ru", "Ru", "Ru", "Ru", "Ru", "Ru", "Ru", "Ru", "Ru"], "positions_angstrom": [[-7.924, 7.924, 5.567], [-3.962, 3.962, 5.567], [-3.962, 7.924, 5.567], [-11.886, 7.924, 5.567], [0.0, 3.962, 5.567], [-5.943, 9.905, 5.5], [-1.981, 5.943, 5.5], [-5.943, 5.943, 5.5], [1.981, 1.981, 5.5], [-1.981, 1.981, 5.5], [-5.943, 9.906, 7.466], [-1.981, 5.943, 7.466], [-5.943, 5.943, 7.466], [1.981, 1.981, 7.466], [-1.981, 1.981, 7.466], [-7.924, 9.905, 7.494], [-3.962, 5.943, 7.494], [-7.924, 5.943, 7.494], [0.0, 1.981, 7.494], [0.0, 5.943, 7.494], [-5.943, 7.924, 7.494], [-1.981, 3.962, 7.494], [-5.943, 3.962, 7.494], [-9.905, 7.924, 7.494], [1.981, 3.962, 7.494], [-7.924, 7.924, 9.465], [-3.962, 3.962, 9.465], [-3.962, 7.924, 9.465], [0.0, 0.0, 9.465], [0.0, 3.962, 9.465], [-5.943, 9.905, 9.465], [-1.981, 5.943, 9.465], [-5.943, 5.943, 9.465], [1.981, 1.981, 9.465], [-1.981, 1.981, 9.465], [-5.933, 9.896, 11.448], [-1.972, 5.935, 11.454], [-5.948, 5.949, 11.452], [1.983, 1.98, 11.44], [-1.99, 1.99, 11.45], [-7.914, 9.902, 11.47], [-3.958, 5.941, 11.508], [-7.919, 5.937, 11.443], [-0.01, 1.984, 11.475], [-0.001, 5.946, 11.443], [-5.936, 7.92, 11.442], [-1.984, 3.964, 11.443], [-5.94, 3.959, 11.508], [-9.902, 7.914, 11.47], [1.979, 3.973, 11.475], [-7.931, 7.932, 13.45], [-3.974, 3.975, 13.45], [-3.952, 7.915, 13.464], [0.004, -0.004, 13.458], [0.02, 3.942, 13.438], [-5.856, 9.818, 13.456], [-1.886, 5.85, 13.469], [-6.01, 6.012, 13.455], [1.981, 1.983, 13.396], [-2.08, 2.081, 13.471], [-5.939, 9.903, 15.413], [-1.994, 5.959, 15.424], [-5.917, 5.919, 15.412], [1.983, 1.98, 15.351], [-1.976, 1.978, 15.426], [-7.916, 9.885, 15.32], [-3.951, 5.923, 15.316], [-7.889, 5.893, 15.65], [-0.01, 2.008, 15.322], [-0.022, 5.994, 15.724], [-5.879, 7.892, 15.651], [-2.016, 3.988, 15.724], [-5.932, 3.952, 15.314], [-9.888, 7.917, 15.318], [1.951, 3.973, 15.324], [-0.2, 6.205, 18.165], [1.746, 8.151, 18.165], [-0.913, 8.868, 18.21], [-2.911, 6.902, 18.218], [-3.57, 9.523, 18.178], [-1.572, 11.52, 18.176], [-6.212, 10.205, 18.298], [-4.231, 12.186, 18.236], [-6.855, 12.786, 18.245], [-8.797, 10.845, 18.244], [-9.462, 13.455, 18.285], [-7.482, 15.437, 18.226], [0.213, 7.738, 20.214], [-1.772, 5.761, 20.207], [-0.455, 10.375, 20.222], [-2.422, 8.408, 20.222], [-3.087, 11.038, 20.224], [-5.065, 9.053, 20.261], [-5.721, 11.704, 20.27], [-7.713, 9.713, 20.269], [-6.394, 14.346, 20.248], [-8.374, 12.362, 20.292], [-9.032, 15.01, 20.252], [-11.02, 13.023, 20.252], [-0.243, 6.212, 22.344], [1.738, 8.193, 22.344], [-0.903, 8.853, 22.344], [-2.884, 6.872, 22.344], [-3.545, 9.514, 22.344], [-1.564, 11.495, 22.344], [-6.186, 10.174, 22.344], [-4.205, 12.155, 22.344], [-6.846, 12.815, 22.344], [-8.827, 10.834, 22.344], [-9.488, 13.476, 22.344], [-7.507, 15.457, 22.344], [0.197, 7.753, 24.472], [-1.784, 5.772, 24.472], [-0.463, 10.394, 24.472], [-2.444, 8.413, 24.472], [-3.104, 11.054, 24.472], [-5.086, 9.073, 24.472], [-5.746, 11.715, 24.472], [-7.727, 9.734, 24.472], [-6.406, 14.356, 24.472], [-8.387, 12.375, 24.472], [-9.048, 15.017, 24.472], [-11.029, 13.036, 24.472]]}, "notes_on_the_results": {"warnings": ["The ceramic's highest atom, from which the height is taken, is one F that stands 0.25 Å higher than the top of the bare face. It needn't have risen alone."]}, "run_times": ["search of a film's placings with PET-MAD (123 atoms): 87 s on 16 vCPUs (AMD EPYC).", "r²SCAN+rVV10 relaxation of a slab, 5 runs (48 to 123 atoms): 60 to 189 s each on 16 vCPUs (AMD EPYC).", "r²SCAN+rVV10 levels of a slab (123 atoms): 128 s on 16 vCPUs (AMD EPYC)."]}